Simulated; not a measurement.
{"formula": "LiBr", "space_group": "Fm-3m", "property": "the gap and the moments in a hybrid functional", "method": {"name": "a hybrid functional, starting from the crystal as relaxed in r²SCAN", "program": "dft", "settings": {"hybrid": "r2SCANh"}, "run_in": "r²SCANh", "as_run": ["The DFT code calculated the crystal as relaxed in r²SCAN, with no atom moved, in r²SCANh, which has 10% exact exchange at every range, with the rest of exchange and correlation from r²SCAN."], "in_general": "Bands and any moments are made self-consistent in the hybrid from the ground state's magnetic order, with atoms held and without spin–orbit coupling. The less a crystal screens, the more exact exchange it needs. In our tests against 125 nonmagnetic solids' measured gaps, HSE06 was mostly nearer where PBE0 gave under 5 eV, which averaged 0.5 too wide. PBE0 was nearer above. Beyond 6.5 eV both fell short. The DFT code gives the levels and the moments, and our own scripts find the band edges among them."}, "notes": ["The DFT code calculated the crystal as relaxed in r²SCAN, with no atom moved, in r²SCANh, which has 10% exact exchange at every range, with the rest of exchange and correlation from r²SCAN."], "structure": {"cell": {"a": 5.481}, "sites": [["Li", "4a", 0, 0, 0], ["Br", "4b", 0.5, 0.5, 0.5]], "relaxed_in": "r²SCAN", "starting_structure": "a measured one from the Crystallography Open Database"}, "values": {"band_gap_by_r²SCANh_in_eV": 6.49}, "notes_on_the_results": {"notes": ["Band gap (r²SCANh): 6.49 eV, direct, at Γ. The valence bands are as high at a point near k = (0.13, 0.13, 0), to within 0.01 eV. r²SCAN's own gap is 5.87 eV, and direct. Here k is in the reciprocal axes of the conventional cell."]}, "run_times": {"this_calculation": ["r²SCANh single point with band energies (2 atoms, 5×5×5 k-mesh, bands at 2 k-points): 2 s on 16 vCPUs (AMD EPYC)."]}}